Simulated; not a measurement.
{"formula": "NaMg3Al6Si6O18(BO3)3(OH)4", "space_group": "R3m", "property": "electronic permittivity and Born charges", "method": {"name": "HSE06 perturbation theory, with the ions held, on the structure from r²SCAN", "program": "dft", "known_error": "In our tests of HSE06 on 19 crystals without moments, the electronic permittivity was typically 2% from the measured one, and at worst 35% too low, but no tested crystal was molecular or hydrogen-bonded."}, "notes": ["The indices and the reflectance, at normal incidence, hold well below the gap and above the vibrations, and the polarisability is by Clausius and Mossotti's relation. A single permittivity is a mean over directions, and the single index and the reflectance follow from the mean electronic permittivity. The principal indices are listed lowest first, and the birefringence is their spread.", "Tensors have x along a and y in the plane of a and b, and a Born tensor is that of the atom at its site's listed position, with a row for each direction of the field. An element's sites are numbered in the structure's order.", "The structure's stability wasn't tested in HSE06.", "The remaining notes are on the crystal's structure and ground state.", "The gap in r²SCAN is typically 20 to 30% too narrow, by our tests."], "structure": {"cell": {"a": 15.968, "c": 7.185}, "sites": [["Na", "3a", 0, 0, 0.0007], ["Mg", "9b", 0.0632, 0.9368, 0.6303], ["Al", "18c", 0.0352, 0.405, 0.3109], ["H", "3a", 0, 0, 0.3476], ["H", "9b", 0.1346, 0.8654, 0.8797], ["Si", "18c", 0.0018, 0.1923, 0.259], ["B", "9b", 0.2233, 0.7767, 0.47], ["O", "3a", 0, 0, 0.4801], ["O", "9b", 0.0925, 0.9075, 0.1688], ["O", "9b", 0.1351, 0.8649, 0.7453], ["O", "9b", 0.2405, 0.7595, 0.8562], ["O", "9b", 0.2716, 0.7284, 0.4459], ["O", "18c", 0.0093, 0.1984, 0.4809], ["O", "18c", 0.0483, 0.3811, 0.8422], ["O", "18c", 0.1228, 0.3952, 0.4809]], "relaxed_in": "r²SCAN", "starting_structure": "a calculated one from the Materials Cloud three-dimensional crystals database, as copied in the data set Massive Atomic Diversity"}, "values": {"electronic_permittivity": 2.59, "refractive_index": 1.61, "principal_refractive_indices": [1.594, 1.616, 1.616], "birefringence": 0.022, "reflectance_below_the_gap": 0.054, "electronic_polarisability_Å3_per_formula_unit": 43.7, "electronic_permittivity_tensor": [[2.61, 0, 0], [0, 2.61, 0], [0, 0, 2.54]], "born_charges_e": [{"site": "Na", "mean": 1.17, "tensor": [[1.16, 0, 0], [0, 1.16, 0], [0, 0, 1.19]]}, {"site": "Mg", "mean": 2.05, "tensor": [[2.09, 0.06, -0.01], [0.06, 2.16, 0.01], [-0.08, 0.05, 1.88]]}, {"site": "Al", "mean": 3.06, "tensor": [[2.98, 0.03, 0.08], [0, 3.05, 0.05], [0, -0.22, 3.14]]}, {"site": "H1", "mean": 0.34, "tensor": [[0.47, 0, 0], [0, 0.47, 0], [0, 0, 0.08]]}, {"site": "H2", "mean": 0.44, "tensor": [[0.43, 0, -0.07], [0, 0.43, 0.04], [-0.06, 0.04, 0.46]]}, {"site": "Si", "mean": 3.24, "tensor": [[3.37, -0.01, 0.09], [0.02, 3.34, 0.21], [0.22, -0.05, 3.01]]}, {"site": "B", "mean": 2.2, "tensor": [[2.7, 0.07, -0.24], [0.07, 2.78, 0.14], [-0.3, 0.17, 1.13]]}, {"site": "O1", "mean": -1.37, "tensor": [[-1.51, 0, 0], [0, -1.51, 0], [0, 0, -1.09]]}, {"site": "O2", "mean": -1.77, "tensor": [[-1.56, -0.69, 0], [-0.69, -2.36, 0], [0.02, -0.01, -1.39]]}, {"site": "O3", "mean": -1.43, "tensor": [[-1.4, -0.23, 0.03], [-0.23, -1.66, -0.01], [-0.06, 0.03, -1.21]]}, {"site": "O4", "mean": -1.8, "tensor": [[-1.62, -0.74, -0.06], [-0.74, -2.47, 0.03], [-0.09, 0.05, -1.3]]}, {"site": "O5", "mean": -1.69, "tensor": [[-2.11, 0.35, 0.22], [0.35, -1.7, -0.13], [0.24, -0.14, -1.25]]}, {"site": "O6", "mean": -1.72, "tensor": [[-1.39, 0.15, -0.02], [0.15, -1.59, -0.25], [-0.04, -0.2, -2.19]]}, {"site": "O7", "mean": -1.81, "tensor": [[-1.59, -0.42, 0.13], [-0.42, -2.1, -0.32], [0.09, -0.42, -1.75]]}, {"site": "O8", "mean": -1.79, "tensor": [[-2.3, -0.55, -0.11], [-0.52, -1.69, 0.25], [-0.06, 0.28, -1.39]]}]}, "measured": ["Measured: refractive index 1.65 (dravite, at 589 nm, single value).", "Measured: size of the birefringence 0.018 (dravite tourmaline).", "Measured: size of the birefringence 0.018 (dravite, single crystal, at 589 nm, brown natural gem tourmaline)."], "ground_state": {"method": "r²SCAN", "program": "dft", "energy_above_hull_meV_per_atom": 0, "magnetic_order": "none"}, "run_times": {"this_property": ["HSE06 single point (54 atoms, 5 k-points): 69 s on 16 vCPUs (Intel Xeon).", "HSE06 DFPT permittivity and Born charges with their ground state (54 atoms, 5 k-points, further k-points of its own for the field's response): 80 s on 16 vCPUs (AMD EPYC).", "Together these used 40 vCPU-minutes."]}}